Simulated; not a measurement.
{"formula": "YCuO3", "space_group": "Pbcm", "property": "Seebeck coefficient against doping and temperature", "of": {"carriers": "electrons"}, "method": {"name": "Boltzmann equation at a constant relaxation time, on r²SCAN's bands with spin–orbit coupling", "program": "The DFT code and BoltzTraP2 26.3.1", "known_error": "In our only tests with gaps over 1 eV in r²SCAN, on three oxides and TiCoSb, whose gaps reach 2.2 eV, it fell short of all 14 measured coefficients, typically by a third. Our checks add no k-points between the lines that a note describes, so a value can occasionally be off by several times what they show, above all where many bands cross near an edge, as in a supercell."}, "notes": ["Each mass is that of one parabolic band with as many electrons and the same conductivity or Seebeck coefficient. Those are of the electrons alone, and count the undoped crystal's own among them.", "While one sign of carrier conducts, the coefficient depends on how the relaxation time changes with energy, and not on its length. The second set of values has scattering in proportion to the density of states, which in doped crystals missed measurements by more, nearly always falling short, and sometimes had the wrong sign.", "Doping only moves the Fermi level in the static crystal's bands, which is crude at 10²¹ per cm³. Phonon drag and polarons are left out, and whether the crystal can be so doped or so heated isn't calculated.", "The remaining notes are on the crystal's structure and ground state.", "In our tests on oxides and fluorides of Cu or Ag that is beyond divalent, the gap in r²SCAN was typically 45 to 65% narrower than HSE06's, which may itself be too wide."], "caution": "Some of these results are doubtful; see the notes after them.", "values": {"net_doping_per_cm3": [1e+18, 1e+19, 1e+20, 1e+21], "seebeck_coefficient_microvolt_per_K": {"300 K": [-757, -559, -362, -174], "600 K": [-839, -641, -443, -247], "900 K": [-689, -671, -475, -277]}, "seebeck_coefficient_with_scattering_by_density_of_states_microvolt_per_K": {"300 K": [-719, -521, -324, -140], "600 K": [-814, -616, -418, -228], "900 K": [-439, -666, -475, -281]}, "seebeck_coefficient_by_axis_microvolt_per_K": {"a": {"300 K": [-751, -552, -354, -158], "600 K": [-798, -600, -401, -201], "900 K": [-546, -617, -422, -221]}, "b": {"300 K": [-787, -589, -392, null], "600 K": [-890, -692, -494, -298], "900 K": [-281, -705, -518, -319]}, "c": {"300 K": [-758, -559, -362, -176], "600 K": [-842, -644, -446, -251], "900 K": [-739, -675, -478, -280]}}, "conductivity_over_relaxation_time_1e18_per_ohm_m_s": {"300 K": [0.0086, 0.086, 0.86, 8.2], "600 K": [0.0078, 0.078, 0.78, 7.7], "900 K": [0.009, 0.073, 0.73, 7.2]}, "conductivity_over_relaxation_time_by_axis_1e18_per_ohm_m_s": {"a": {"300 K": [0.0038, 0.038, 0.38, 3.6], "600 K": [0.0028, 0.028, 0.28, 2.6], "900 K": [0.0028, 0.021, 0.21, 2.0]}, "b": {"300 K": [0.00072, 0.0072, 0.072, null], "600 K": [0.00092, 0.0092, 0.093, 0.97], "900 K": [0.0018, 0.011, 0.11, 1.1]}, "c": {"300 K": [0.021, 0.21, 2.1, 20], "600 K": [0.02, 0.2, 2.0, 19], "900 K": [0.022, 0.19, 1.9, 19]}}, "undoped_seebeck_coefficient_microvolt_per_K": {"600 K": 186, "900 K": null}, "undoped_seebeck_coefficient_with_scattering_by_density_of_states_microvolt_per_K": {"600 K": 824, "900 K": 363}, "undoped_seebeck_coefficient_by_axis_microvolt_per_K": {"a": {"600 K": 372, "900 K": 211}, "b": {"600 K": 990, "900 K": 542}, "c": {"600 K": -69, "900 K": -199}}, "undoped_conductivity_over_relaxation_time_1e18_per_ohm_m_s": {"600 K": 4.4e-05, "900 K": 0.0053}, "undoped_conductivity_over_relaxation_time_by_axis_1e18_per_ohm_m_s": {"a": {"600 K": 1.9e-05, "900 K": 0.002}, "b": {"600 K": 2.4e-05, "900 K": 0.0023}, "c": {"600 K": 9e-05, "900 K": 0.011}}, "undoped_carriers_of_each_sign_per_cm3": {"600 K": 2300000000000000.0, "900 K": 3.6e+17}, "fermi_level_above_the_conduction_band_bottom_eV": {"300 K": [-0.17, -0.11, -0.05, 0.02], "600 K": [-0.39, -0.27, -0.15, -0.02], "900 K": [-0.62, -0.45, -0.27, -0.08]}, "conductivity_mass_in_electron_masses": {"300 K": [3.3, 3.3, 3.3, 3.4], "600 K": [3.6, 3.6, 3.6, 3.7], "900 K": [3.9, 3.9, 3.9, 3.9]}, "seebeck_mass_in_electron_masses": {"300 K": [7.7, 7.7, 7.7, 7.6], "600 K": [7.3, 7.3, 7.3, 7.2], "900 K": [6.2, 6.2, 6.2, 6.1]}, "highest_power_factor_over_relaxation_time_1e10_W_per_m_K2_s": {"300 K": 25, "600 K": 47, "900 K": 55}, "doping_at_that_power_factor_per_cm3": {"300 K": 1e+21, "600 K": 1e+21, "900 K": 1e+21}, "seebeck_coefficient_at_that_power_factor_microvolt_per_K": {"300 K": -174, "600 K": -247, "900 K": -277}, "gap_of_these_bands_eV": 1.33}, "structure": {"cell": {"a": 3.749, "b": 12.207, "c": 5.274}, "sites": [["Y", "4d", 0.2442, 0.0823, 0.25], ["Cu", "4d", 0.4153, 0.8266, 0.25], ["O", "4c", 0.3449, 0.25, 0], ["O", "8e", 0.2454, 0.5814, 0.5114]], "relaxed_in": "r²SCAN", "starting_structure": "a calculated one from the Alexandria database"}, "ground_state": {"method": "r²SCAN", "program": "dft", "energy_above_hull_meV_per_atom": 8, "magnetic_order": "none"}, "notes_on_the_results": {"notes": ["The undoped crystal's own electrons and holes change the coefficient by 10 μV/K or more up to 10¹⁸ per cm³ at 900 K, and the second set's often at heavier doping and lower temperature too. Those values hang on the gap, and on giving electrons and holes the same relaxation time. r²SCAN usually makes a gap too narrow.", "The bands have a gap of 1.33 eV, against a gap of 1.33 eV without spin–orbit coupling.", "The sums count the calculated bands' states within 1.2 eV of the band edges, with BoltzTraP2's limit on the Fermi function's argument (fd._FD_XMAX) set to 60. For the second set, our script finds the mean squared velocity at each energy in bins of 0.005 meV, on up to eight randomly shifted k-meshes.", "BoltzTraP2 interpolated the bands from 434 k-points that symmetry leaves distinct, and misses further points near the edges by about 3 meV. The crystal's lattice planes lie up to 12.2 Å apart, so each k-point near a band edge was put on a line of 12 across the zone, at right angles to those planes. As a check, the sums were repeated with lines of half as many, and with a Fourier series that is smoother from one line to the next, each time with other random shifts. That changes the given tables of Seebeck coefficients and conductivities by 5% or less, with a coefficient's size taken as at least 86 μV/K and at most 500. Any that it changes by over 5%, or doesn't give, is null, as is an axis's coefficient wherever its conductivity is. So is any mass or power factor that rests on one, or itself changes by over 10%, or whose best doping isn't settled.", "The undoped values hang on the gap, and the coefficient above all on the assumption that electrons and holes have the same relaxation time. At 600 K they hold only for a perfect crystal, since a real one's defects can outnumber so few carriers. At 300 K so few carriers cross the gap that they aren't given.", "The values without an axis are for grains of all orientations side by side. It can conduct under 5% as well along b as it does at best, so the coefficient there is of little use, and a few carriers of the other sign can set it.", "The highest power factor is sought among the dopings of 10¹⁷ to 10²¹ per cm³ that give the coefficient the carriers' own sign, and leave the Fermi level within 0.5 eV of the gap. At 300, 600 and 900 K it is still rising at one of those limits.", "The remaining notes are on the crystal's structure and ground state.", "Only estimates put some other structures of this formula higher, so one may still be lower. They rest partly on a stored DFT result in the DFT code's r²SCAN+rVV10, shifted by a fit to the scale of the DFT code's r²SCAN, and partly on structures that a learned potential relaxed, and DFT didn't."]}, "run_times": {"this_property": ["r²SCAN+SOC single point with band energies, 4 runs (20 atoms, 40 k-points): from 28 s (bands at 42 k-points) to 93 s (bands at 179 k-points) on 16 vCPUs, summing to 3.6 min.", "BoltzTraP2, band interpolation and Boltzmann transport, 3 runs (20 atoms, 20 bands): from 34 s (281 irreducible k-points) to 36 s (434 irreducible k-points) on 4 vCPUs (AMD EPYC), summing to 1.8 min.", "Together these used 65 vCPU-minutes."]}}